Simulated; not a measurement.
{"formula": "Cs3SbO3", "space_group": "P2_13", "property": "surface energy and band edges", "of": {"face": "(1 0 0)", "termination": "O, with Cs at 0.19 Å, SbO at 0.32 Å and O at 2.24 Å beneath it as cut"}, "method": {"name": "r²SCAN+rVV10 on a slab, with HSE06 for the band edges that are marked so", "program": "dft", "known_error": "In our tests on ten faces, ionisation energies were on average 0.4 eV off in HSE06 and 0.8 in r²SCAN, and up to 1.1 and 1.7 too low (MgO), and seven faces' affinities 0.3 and 0.4 eV off on average, and up to 0.9 and 1.2; the surface energy is untested."}, "notes": ["The band edges are the crystal's own, and leave out the face's states in the gap.", "The cut isn't flat, but goes round some atoms.", "The cut breaks 12.1 Cs–O (2.86 to 3.16 Å) bonds per nm², for the two new faces together.", "The slab is bare and stoichiometric. A learned potential (PET-OMat) chose its cut and starting positions, from which r²SCAN+rVV10 relaxed it, with its middle held. A reconstruction may have been missed.", "The values leave out spin–orbit coupling.", "The remaining notes are on the crystal's structure and ground state.", "The gap in r²SCAN+rVV10 is typically 20 to 30% too narrow, by our tests."], "caution": "Some of these results are doubtful; see the notes after them.", "values": {"surface_energy_J_per_m2": 0.48, "ionisation_energy_eV": 4.43, "electron_affinity_eV": 0.88, "ionisation_energy_hse06_eV": 4.89, "electron_affinity_hse06_eV": 0.63, "gap_at_face_eV": 2.23, "filled_surface_states_above_valence_top_eV": 0.64, "empty_surface_states_below_conduction_bottom_eV": 0.69, "tensile_surface_stress_averaged_over_directions_N_per_m": 0.3, "outer_atoms_move_out_from_slab_middle_A": {"O": -0.3}}, "structure": {"cell": {"a": 9.078}, "sites": [["Cs", "4a", 0.02, 0.02, 0.02], ["Cs", "4a", 0.2736, 0.2736, 0.2736], ["Cs", "4a", 0.7779, 0.7779, 0.7779], ["Sb", "4a", 0.5046, 0.5046, 0.5046], ["O", "12b", 0.0057, 0.2062, 0.4595]], "relaxed_in": "r²SCAN+rVV10", "starting_structure": "a measured one from the Crystallography Open Database", "slab": {"atoms": 84, "thickness_A": 27.2, "surface_cell": {"a": 9.08, "b": 9.08, "gamma": 90.0}}}, "ground_state": {"method": "r²SCAN+rVV10", "program": "dft", "energy_above_hull_meV_per_atom": 0, "magnetic_order": "none"}, "notes_on_the_results": {"notes": ["Those differ slightly, which adds to the error of any difference between the runs, and can by itself fail a check.", "Another cut of this face gives 0.41 J/m².", "The remaining notes are on the crystal's structure and ground state.", "Learned potentials relaxed some other structures of this formula and put them higher, and DFT didn't calculate them, so one may still be lower."]}, "run_times": {"this_property": ["The learned potential PET-OMat, first guess at the structure, which DFT may not use (28 atoms): 12 s on 4 vCPUs (AMD EPYC).", "The learned potential PET-OMat, screening and relaxations of candidate slabs, 5 runs: from 2.0 min (at most 128 atoms, 1 face) to 6.5 min (at most 128 atoms, 8 faces) on 16 vCPUs, summing to 18 min.", "r²SCAN+rVV10 relaxation in a fixed cell, 8 runs (cell with vacuum): from 58 s (56 atoms, 4 k-points, 5 steps) to 6.1 min (140 atoms, 2 k-points, 6 steps) on 16 vCPUs (Intel Xeon), summing to 18 min.", "r²SCAN+rVV10 single point, 13 runs: from 17 s (56 atoms, 2 k-points, cell with vacuum) to 4.8 min (28 atoms, 325 k-points) on 16 vCPUs (Intel Xeon), summing to 21 min.", "r²SCAN+rVV10 single point, 4 runs (28 atoms): from 37 s (3×3×3 k-mesh) to 83 s (20 k-points) on 4 vCPUs (Intel Xeon), summing to 3.5 min.", "r²SCAN+rVV10 single point with band energies, 4 runs (cell with vacuum): from 4.5 min (84 atoms, 6 k-points, bands at 12 k-points) to 9.0 min (140 atoms, 3 k-points, bands at 10 k-points) on 16 vCPUs (Intel Xeon), summing to 25 min.", "r²SCAN+rVV10 single point with band energies, 2 runs (28 atoms, bands at 1 k-point): 26 s (2×2×2 k-mesh) and 37 s (3×3×3 k-mesh) on 4 vCPUs (Intel Xeon).", "HSE06 single point with band energies (28 atoms, 2×2×2 k-mesh, bands at 1 k-point): 38 s on 16 vCPUs (AMD EPYC).", "HSE06 single point, 3 runs (56 atoms, cell with vacuum): from 1.7 min (2 k-points) to 3.9 min (4 k-points) on 16 vCPUs (Intel Xeon), summing to 8.8 min.", "r²SCAN+rVV10 single point, 2 runs (84 atoms, cell with vacuum): 4.8 min (4 k-points) and 21 min (25 k-points) on 16 vCPUs (Intel Xeon).", "Together these used 32 vCPU-hours.", "These runs were for 5 cuts of its faces together."]}}